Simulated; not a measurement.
{"formula": "Sc3Au2Zn7", "space_group": "R-3m", "property": "orbital make-up of the electronic states", "method": {"name": "r²SCAN, with Löwdin's projections of the states", "program": "our DFT code", "known_error": "In our tests on 61 crystals, our DFT code and VASP agreed within 0.05 eV on a centre and 1 point on a share nine times in ten, but another choice of orbitals often changes a share by 10 to 60% of itself, and typically moves a centre by 0.1 eV, or by 0.3 for an early metal's d and 0.7 for a metal's p."}, "notes": ["Our DFT code projects the states on free atoms' orbitals, made orthogonal by Löwdin's method, and our own script averages over energy, so counts and shares are approximate.", "A shell's centre is the mean energy of the middle 80% of its filled states, over all its element's atoms, and its marks are the means around their 10% and 90% points. Its count includes its share of the bonds, so a formally empty shell has one too.", "In our tests against measurement (in arXiv:1505.05245 and arXiv:2007.11150), r²SCAN put the d states of Zn and Cd 1.6 to 3.2 eV too high.", "Energies are from the Fermi level, and states are counted down to −12 eV, or −17 for Sc 3d and Zn 3d. A shell may have gaps between its marks, so its centre is a mean and needn't be a level. Weight in a distant band can pull a mark far out, and the centre too.", "Densities of states are of both spins, and are converged to about 5%, except beside narrow peaks and in dips. Those at the Fermi level are averaged over about 0.1 eV, so beside a steep edge they take in its tail.", "The rest of the states lies in shells that aren't named, such as most elements' outer s, or in no orbital, as between the atoms. Most metals' empty p shells aren't projected on, so their neighbours' counts and shares take in part of that weight.", "The d shell of Sc is wide enough to take in part of the neighbours' states, so its weight in the filled states and at the Fermi level can be too high.", "These states are calculated without spin–orbit coupling, which would split Au 5d."], "structure": {"cell": {"a": 5.217, "c": 25.565}, "sites": [["Sc", "3a", 0, 0, 0], ["Sc", "6c", 0, 0, 0.1453], ["Au", "6c", 0, 0, 0.3354], ["Zn", "3b", 0, 0, 0.5], ["Zn", "18h", 0.1629, 0.8371, 0.2467]], "relaxed_in": "r²SCAN", "starting_structure": "a calculated one from the Alexandria database"}, "values": {"filled_shells": {"Sc 3d": {"electrons_per_atom": 2.1, "centre_eV": -1.63, "lower_mark_eV": -5.8, "upper_mark_eV": -0.2}, "Au 5d": {"electrons_per_atom": 9.7, "centre_eV": -5.11, "lower_mark_eV": -6.8, "upper_mark_eV": -3.7}, "Zn 3d": {"electrons_per_atom": 10.0, "centre_eV": -7.57, "lower_mark_eV": -8.1, "upper_mark_eV": -7.0}}, "states_at_the_fermi_level_per_eV_per_atom": 0.66, "mean_states_per_eV_per_atom_in_ranges_from_the_fermi_level": {"−1.5 to 0 eV": 0.47, "−0.3 to 0 eV": 0.55, "0 to 0.3 eV": 0.73, "0 to 1.5 eV": 0.5}, "shares_at_the_fermi_level_percent": {"Sc 3d": 60, "Au 5d": 2, "Zn 3d": 1, "the rest": 37}, "states_at_the_fermi_level_per_eV_per_atom_of_its_element": {"Sc 3d": 1.59, "Au 5d": 0.073, "Zn 3d": 0.015}}, "ground_state": {"method": "r²SCAN", "program": "our DFT code", "energy_above_hull_meV_per_atom": 64, "magnetic_order": "none"}, "notes_on_the_results": {"notes": ["Within 1.5 eV of the Fermi level the density of states, per eV and atom and averaged over about 0.1 eV, is highest (0.85) at +0.35 eV. It stays above half of that from −1.03 to +0.83 eV. Within 1.5 eV of the Fermi level it is lowest (0.26) at +1.40 eV."]}, "run_times": {"this_property": ["Our DFT code, r²SCAN single point with density of states (12 atoms, 8×8×8 k-mesh, 15×15×15 k-mesh for the density of states): 88 s on 16 vCPUs (Intel Xeon)."]}}